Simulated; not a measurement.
{"formula": "SrYNi2Ge4", "space_group": "Amm2", "property": "electric field gradients and quadrupole couplings", "method": {"name": "r²SCAN", "program": "our DFT code", "known_error": "In our tests on 74 crystals, 83 quadrupole couplings of various elements lay typically 10% from the measured ones, and within 25% four times in five, though small ones can be far off."}, "notes": ["The gradients are for atoms at rest. Vzz is the tensor's principal value of largest size. A coupling is the size of eQVzz/h, for the isotope's tabulated quadrupole moment Q (Stone, IAEA, INDC(NDS)-0833, 2021). A site's number counts its element's sites in the structure's order."], "caution": "Some of these results are doubtful; see the notes after them.", "values": {"sites": {"Sr": {"Vzz_1e21_V_per_m2": 2.45, "asymmetry": 0.66, "isotope": "87Sr", "quadrupole_coupling_size_MHz": 18.1, "highest_NQR_line_MHz": 2.91}, "Y": {"Vzz_1e21_V_per_m2": 2.33, "asymmetry": 0.87}, "Ni1": {"Vzz_1e21_V_per_m2": 2.63, "asymmetry": 0.7, "isotope": "61Ni", "quadrupole_coupling_size_MHz": 10.3, "highest_NQR_line_MHz": 5.56}, "Ni2": {"Vzz_1e21_V_per_m2": 2.05, "asymmetry": 0.85, "isotope": "61Ni", "quadrupole_coupling_size_MHz": 8.03, "highest_NQR_line_MHz": 4.47}, "Ge1": {"Vzz_1e21_V_per_m2": -9.85, "asymmetry": 0.47, "Vzz_axis": "along c", "isotope": "73Ge", "quadrupole_coupling_size_MHz": 46.7, "highest_NQR_line_MHz": 7.64}, "Ge2": {"Vzz_1e21_V_per_m2": 7.25, "asymmetry": 0.44, "Vzz_axis": "along a", "isotope": "73Ge", "quadrupole_coupling_size_MHz": 34.4, "highest_NQR_line_MHz": 5.64}, "Ge3": {"Vzz_1e21_V_per_m2": 6.48, "asymmetry": 0.4, "Vzz_axis": "along a", "isotope": "73Ge", "quadrupole_coupling_size_MHz": 30.7, "highest_NQR_line_MHz": 5.05}, "Ge4": {"Vzz_1e21_V_per_m2": -9.7, "asymmetry": 0.38, "Vzz_axis": "along c", "isotope": "73Ge", "quadrupole_coupling_size_MHz": 45.9, "highest_NQR_line_MHz": 7.57}}}, "structure": {"cell": {"a": 4.129, "b": 4.238, "c": 16.995}, "sites": [["Sr", "2a", 0, 0, 0], ["Y", "2b", 0.5, 0, 0.2183], ["Ni", "2a", 0, 0, 0.7855], ["Ni", "2b", 0.5, 0, 0.4238], ["Ge", "2a", 0, 0, 0.3549], ["Ge", "2a", 0, 0, 0.6518], ["Ge", "2b", 0.5, 0, 0.566], ["Ge", "2b", 0.5, 0, 0.8545]], "relaxed_in": "r²SCAN", "starting_structure": "a calculated one from the Open Quantum Materials Database"}, "ground_state": {"method": "r²SCAN", "program": "our DFT code", "energy_above_hull_meV_per_atom": 20, "magnetic_order": "none"}, "notes_on_the_results": {"notes": ["By Löwdin's projections, Ge1's p orbital along the axis of Vzz holds 1.14 electrons, and the two across it 0.91 each on average; Ge2's p orbital along the axis of Vzz holds 0.89 electrons, and the two across it 1.05 each on average; Ge4's p orbital along the axis of Vzz holds 1.15 electrons, and the two across it 0.92 each on average. These counts move charge from anions to cations, so they compare only between sites with like neighbours, and to about 0.03 electron. In our tests such counts followed large changes of a gradient, but not always those of about 10%.", "The gradient at Ni1 and Ni2 is less sure than the known error says. In our repeats of gradients over 0.3 × 10²¹ V/m² that passed our other checks, our DFT code's and VASP's sizes differed by over a quarter at 17 of 48 sites of Ni and 12 of 44 of Ir, against 4% of all others.", "At Sr, Y, Ni1 and Ni2, a coarser mesh of k-points may change the gradient by up to a quarter, or by 0.04 × 10²¹ V/m² where it is small.", "Where the asymmetry is near 1, Vzz's sign and axis say little."]}, "run_times": {"this_property": ["Our DFT code, r²SCAN single point with electric field gradients, 2 runs (8 atoms): 25 s (1,200 k-points) and 34 s (2,720 k-points) on 16 vCPUs (AMD EPYC).", "Our DFT code, r²SCAN single point (8 atoms, 576 k-points): 53 s on 4 vCPUs (AMD EPYC).", "Together these used 19 vCPU-minutes."]}}